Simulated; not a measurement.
{"material": "amorphous SiO₂/largely crystalline HfO₂ with an oxide layer of 75% Nb and 25% Zr", "family": "dipole layers between amorphous silica and largely crystalline hafnia", "design": {"dopant": "Nb", "codopant": "Zr", "share": 25}, "added_cations_1e14_per_cm2": {"Nb": 5.44, "Zr": 1.81}, "method": "Learned potentials made this structure. NEP89 quenched the two films, and PET-MAD relaxed them, and then, with every mass set to 25 u, melted the middle of the stack at 5000 K, held it at 3200 K for 4.5 ps, cooled it to 1400 K in 9 ps and then to 100 K, and relaxed it. r²SCAN at 500 eV (PAW, Γ point, dipole correction) then relaxed it for up to 12 steps, towards 0.12 eV/Å. Atoms tagged 0 stayed where the potentials put them, and those tagged 2 moved as one body. The undoped stacks' and crystalline oxides' values were calculated beforehand in the DFT code, with the same PAW files. A threshold shift is the vacuum step of a blank, which is the same stack with a layer of HfO₂, less this stack's.", "check_against_measurements": "This method missed its check: for six elements, differences between mean shifts were 0.32 V off, where 0.25 was allowed and predicting no change gives 0.44. That supports a large change's direction, and not its size. The other quantities are unchecked. No measured shift was compared for Nb. No measured shift was compared for Zr.", "limits": "There is no silicon channel, gate metal or fixed charge, and the layer was put at the interface by hand. The potentials have no explicit long-range electrostatics. PET-MAD's energies favour large dipoles more than r²SCAN's do, so it probably exaggerates differences between layers. The slab's free faces can set its gap. The melt's height is fixed by an assumed volume for each oxide, which the added thickness mostly repeats.", "note": "This is one small glass. Its step scatters from glass to glass by 0.6 to 1.2 V, depending on the layer, so only the mean of many is a prediction. A state's shares are as the DFT code divides it among the atoms, and another division would give other shares.", "zero_of_the_shifts": "The blank only adds HfO₂ to HfO₂, which should shift nothing, yet its vacuum step lies 0.26 ± 0.05 V from that of the stack with no layer, for an unknown cause. So the zero of these shifts is unsure by about that much, and those from the blank were mostly more negative than the measured ones. This layer's mean shift is negative from the blank and positive from the stack with no layer, so the calculation doesn't show which way it moves a threshold.", "threshold_shift_of_all_cells_V": {"mean": -0.156, "standard_error": 0.06, "cells": 126, "mean_from_the_stack_with_no_layer": 0.112}, "r2SCAN": {"vacuum_step_hafnia_less_silica_eV": -1.997, "slab_gap_eV": 3.28, "highest_filled_state_shares": {"Si": 0.0, "O": 0.94, "Hf": 0.02, "Nb": 0.02, "Zr": 0.02}, "lowest_empty_state_shares": {"Si": 0.0, "O": 0.32, "Hf": 0.05, "Nb": 0.63, "Zr": 0.0}, "threshold_shift_V": 0.453, "largest_force_left_eV_per_angstrom": 0.113, "dopants": {"Nb": {"effective_coordination_number": 5.03, "oxygen_bond_angstrom": 1.946, "share_of_its_oxygens_on_Si": 0.14, "share_of_its_oxygens_on_Hf": 0.71}, "Zr": {"effective_coordination_number": 4.56, "oxygen_bond_angstrom": 2.024, "share_of_its_oxygens_on_Si": 0.6, "share_of_its_oxygens_on_Hf": 0.4}}, "Si_O_Si_bridges": 43, "oxygens_on_one_Si": 10, "O_O_bonds": 0}, "structure_from_the_learned_potentials": {"cell_angstrom": [10.5, 10.5, 30.0], "elements": "Si O Si Si Si O O O O Si O O Si O O O O O Si O O Si O O Si Si O Si O Si O O O O Si O O Si O Si O O O Si Si O Si Si Si O Si O O O Si O O O O O O O O Si O O O O O Si O O Hf O Hf O O O O O O Hf O O O Hf Hf O Hf O O Hf Hf Hf O O Hf O Hf O O Hf Hf Hf O Hf O O O Hf O O Hf Hf Hf O O O O O O Hf O O Hf O O O O O O O O O O Hf O O Hf Hf O O O O O O Nb O Nb Nb O O O Nb Zr O O Zr O O O Nb Nb O O O O O O O O", "tags": "000010011100010000011100110110011101101110000110110000111001101111001000221212122212212122222111211121122122221122122121122111222221111112111111111111111111111111111111111", "positions_angstrom": [[8.664, 9.329, 6.397], [10.185, 8.838, 6.336], [7.684, 6.596, 6.25], [7.259, 2.282, 8.676], [8.189, 10.104, 13.076], [2.057, 10.131, 6.318], [5.978, 1.662, 7.883], [1.285, 9.149, 13.342], [5.57, 7.221, 12.204], [2.788, 2.378, 9.256], [9.453, 3.037, 5.404], [3.985, 9.291, 7.794], [4.941, 5.082, 6.424], [7.828, 1.064, 12.571], [10.035, 4.465, 7.653], [1.264, 8.725, 8.382], [8.048, 9.364, 7.918], [1.68, 3.224, 8.45], [7.469, 8.053, 8.717], [2.695, 1.016, 13.098], [3.208, 7.808, 9.765], [2.33, 4.495, 13.078], [6.226, 5.941, 5.907], [8.746, 0.332, 5.787], [5.268, 4.346, 9.308], [8.878, 4.732, 12.968], [8.416, 2.32, 7.561], [7.667, 2.348, 11.623], [4.17, 3.167, 9.448], [5.539, 1.998, 6.337], [4.389, 0.881, 6.066], [1.264, 3.29, 12.85], [0.636, 7.244, 10.462], [7.788, 1.71, 10.096], [3.386, 0.126, 7.108], [2.216, 2.011, 10.704], [0.402, 4.753, 10.086], [2.026, 5.938, 6.271], [7.599, 8.089, 10.349], [6.296, 8.406, 11.333], [6.767, 3.784, 9.051], [6.88, 1.986, 5.414], [7.811, 8.13, 5.649], [4.512, 8.522, 9.095], [0.859, 4.606, 8.567], [7.139, 5.076, 17.039], [0.441, 9.847, 12.129], [1.22, 8.806, 6.761], [1.651, 1.87, 12.194], [5.191, 5.352, 10.526], [9.922, 4.499, 6.024], [8.8, 5.603, 5.628], [1.813, 5.718, 7.872], [5.887, 7.891, 8.576], [0.615, 5.849, 11.245], [7.222, 7.313, 15.067], [6.304, 3.623, 15.041], [4.932, 5.23, 8.027], [3.539, 5.602, 5.805], [1.339, 9.598, 10.798], [9.416, 9.371, 12.307], [0.9, 5.006, 5.508], [5.199, 9.243, 10.45], [1.662, 8.318, 9.858], [9.936, 5.766, 12.328], [8.972, 4.737, 14.623], [4.967, 3.49, 6.113], [1.839, 7.519, 6.018], [2.041, 5.647, 11.96], [8.409, 1.913, 5.99], [7.998, 6.759, 7.865], [3.024, 1.074, 8.351], [6.283, 5.254, 23.07], [7.394, 3.504, 22.78], [4.682, 0.001, 20.436], [10.116, 0.002, 22.582], [0.744, 5.231, 20.851], [7.725, 1.755, 24.594], [3.058, 8.92, 17.504], [4.916, 1.751, 24.546], [10.115, 3.497, 22.578], [3.618, 0.001, 24.169], [5.988, 7.065, 19.012], [2.146, 0.0, 22.777], [7.396, 0.006, 22.781], [1.974, 8.621, 19.209], [1.031, 1.751, 23.059], [0.735, 3.294, 18.994], [1.033, 8.751, 23.062], [2.474, 8.752, 24.592], [2.474, 1.754, 24.585], [8.87, 3.501, 24.167], [1.033, 5.25, 23.06], [9.844, 3.541, 20.48], [5.22, 5.918, 14.46], [5.743, 10.153, 18.626], [6.284, 8.755, 23.068], [3.55, 7.93, 14.936], [9.865, 6.969, 20.489], [0.681, 7.077, 19.0], [4.867, 0.004, 22.586], [4.593, 6.99, 20.471], [2.007, 5.24, 19.109], [8.87, 0.004, 24.169], [7.727, 5.252, 24.596], [7.382, 1.83, 19.199], [10.168, 1.752, 24.539], [4.917, 5.253, 24.545], [2.145, 7.001, 22.778], [6.28, 1.754, 23.07], [4.508, 9.54, 13.215], [1.902, 5.611, 17.183], [3.619, 7.0, 24.17], [3.616, 3.501, 24.169], [9.864, 10.483, 20.452], [10.113, 7.0, 22.578], [4.917, 8.751, 24.542], [3.398, 1.77, 20.892], [2.474, 5.251, 24.591], [0.715, 8.778, 20.937], [7.193, 1.727, 17.131], [8.873, 7.002, 24.17], [7.727, 8.758, 24.596], [8.715, 5.246, 20.723], [4.585, 3.515, 20.472], [6.014, 5.196, 20.855], [4.866, 7.002, 22.586], [10.168, 5.25, 24.535], [4.866, 3.502, 22.587], [2.146, 3.503, 22.774], [10.169, 8.747, 24.538], [8.31, 10.182, 14.686], [8.336, 0.02, 18.973], [6.033, 8.848, 20.879], [0.781, 1.745, 20.981], [7.382, 10.356, 16.393], [5.901, 3.473, 18.837], [7.395, 7.005, 22.786], [5.483, 7.942, 14.152], [7.284, 5.266, 19.178], [0.896, 0.101, 19.048], [8.707, 8.74, 20.617], [8.808, 1.756, 20.714], [3.18, 6.932, 19.064], [7.387, 5.383, 12.976], [2.121, 5.154, 14.515], [5.618, 3.302, 16.74], [2.874, 0.173, 15.68], [4.133, 10.35, 17.065], [2.927, 9.858, 13.995], [3.506, 5.195, 20.692], [3.802, 3.935, 12.892], [8.434, 6.953, 18.983], [7.248, 5.452, 15.175], [3.203, 6.032, 15.827], [4.411, 4.678, 16.764], [5.573, 9.723, 15.856], [5.473, 4.874, 12.402], [4.542, 1.798, 16.756], [0.314, 0.96, 12.226], [6.008, 1.688, 20.784], [2.011, 1.835, 19.492], [7.325, 8.598, 19.176], [3.141, 3.38, 18.981], [3.471, 8.867, 20.581], [8.87, 3.373, 12.088], [8.439, 3.531, 18.965], [3.401, 0.56, 18.808], [6.284, 3.116, 11.846], [6.926, 9.131, 12.69], [7.713, 8.703, 17.357]]}, "structure_after_r2SCAN": {"cell_angstrom": [10.5, 10.5, 30.0], "elements": "Si O Si Si Si O O O O Si O O Si O O O O O Si O O Si O O Si Si O Si O Si O O O O Si O O Si O Si O O O Si Si O Si Si Si O Si O O O Si O O O O O O O O Si O O O O O Si O O Hf O Hf O O O O O O Hf O O O Hf Hf O Hf O O Hf Hf Hf O O Hf O Hf O O Hf Hf Hf O Hf O O O Hf O O Hf Hf Hf O O O O O O Hf O O Hf O O O O O O O O O O Hf O O Hf Hf O O O O O O Nb O Nb Nb O O O Nb Zr O O Zr O O O Nb Nb O O O O O O O O", "tags": "000010011100010000011100110110011101101110000110110000111001101111001000221212122212212122222111211121122122221122122121122111222221111112111111111111111111111111111111111", "positions_angstrom": [[8.664, 9.329, 6.397], [10.185, 8.838, 6.336], [7.684, 6.596, 6.25], [7.259, 2.282, 8.676], [8.362, 10.104, 13.07], [2.057, 10.131, 6.318], [5.978, 1.662, 7.883], [1.55, 9.191, 13.385], [5.7, 7.231, 12.28], [2.803, 2.388, 9.252], [9.453, 3.037, 5.404], [3.985, 9.291, 7.794], [4.941, 5.082, 6.424], [7.992, 1.052, 12.54], [10.035, 4.465, 7.653], [1.264, 8.725, 8.382], [8.048, 9.364, 7.918], [1.68, 3.224, 8.45], [7.469, 8.053, 8.717], [2.916, 1.062, 13.142], [3.227, 7.79, 9.756], [2.484, 4.57, 13.139], [6.226, 5.941, 5.907], [8.746, 0.332, 5.787], [5.283, 4.36, 9.312], [9.052, 4.72, 12.985], [8.416, 2.32, 7.561], [7.79, 2.356, 11.627], [4.185, 3.18, 9.442], [5.539, 1.998, 6.337], [4.389, 0.881, 6.066], [1.474, 3.309, 12.955], [0.703, 7.264, 10.502], [7.826, 1.734, 10.095], [3.386, 0.126, 7.108], [2.293, 2.041, 10.738], [0.445, 4.772, 10.095], [2.026, 5.938, 6.271], [7.63, 8.081, 10.342], [6.364, 8.417, 11.354], [6.776, 3.785, 9.048], [6.88, 1.986, 5.414], [7.811, 8.13, 5.649], [4.512, 8.522, 9.095], [0.859, 4.606, 8.567], [7.56, 5.122, 17.129], [0.645, 9.86, 12.199], [1.22, 8.806, 6.761], [1.83, 1.898, 12.261], [5.256, 5.338, 10.564], [9.922, 4.499, 6.024], [8.8, 5.603, 5.628], [1.813, 5.718, 7.872], [5.887, 7.891, 8.576], [0.737, 5.852, 11.245], [7.502, 7.351, 15.132], [6.68, 3.637, 15.18], [4.932, 5.23, 8.027], [3.539, 5.602, 5.805], [1.461, 9.617, 10.819], [9.622, 9.367, 12.364], [0.9, 5.006, 5.508], [5.22, 9.21, 10.486], [1.698, 8.337, 9.855], [10.098, 5.764, 12.362], [9.226, 4.737, 14.628], [4.967, 3.49, 6.113], [1.839, 7.519, 6.018], [2.176, 5.618, 11.928], [8.409, 1.913, 5.99], [7.998, 6.759, 7.865], [3.024, 1.074, 8.351], [6.881, 5.298, 23.212], [7.992, 3.548, 22.921], [5.296, 0.024, 20.55], [10.714, 0.046, 22.724], [1.336, 5.27, 20.998], [8.323, 1.799, 24.735], [3.459, 8.978, 17.613], [5.514, 1.796, 24.687], [10.713, 3.541, 22.719], [4.216, 0.045, 24.31], [6.58, 7.118, 19.142], [2.744, 0.045, 22.918], [7.994, 0.05, 22.922], [2.552, 8.649, 19.387], [1.629, 1.795, 23.2], [1.333, 3.324, 19.151], [1.631, 8.796, 23.203], [3.072, 8.796, 24.733], [3.071, 1.798, 24.726], [9.468, 3.546, 24.308], [1.63, 5.294, 23.202], [10.428, 3.591, 20.61], [5.509, 5.938, 14.58], [6.312, 10.13, 18.731], [6.881, 8.8, 23.21], [3.844, 7.948, 15.034], [10.438, 7.007, 20.625], [1.272, 7.107, 19.163], [5.465, 0.048, 22.727], [5.194, 7.039, 20.602], [2.602, 5.279, 19.255], [9.468, 0.048, 24.31], [8.325, 5.297, 24.737], [7.97, 1.887, 19.312], [10.766, 1.796, 24.68], [5.515, 5.297, 24.686], [2.743, 7.046, 22.919], [6.878, 1.799, 23.211], [4.767, 9.596, 13.32], [2.414, 5.626, 17.329], [4.217, 7.045, 24.311], [4.214, 3.546, 24.31], [10.439, 10.536, 20.601], [10.711, 7.044, 22.72], [5.514, 8.795, 24.683], [3.977, 1.809, 21.047], [3.072, 5.295, 24.732], [1.291, 8.822, 21.089], [7.691, 1.723, 17.264], [9.47, 7.046, 24.311], [8.324, 8.802, 24.737], [9.293, 5.292, 20.844], [5.175, 3.563, 20.616], [6.613, 5.238, 20.979], [5.463, 7.046, 22.727], [10.766, 5.294, 24.676], [5.463, 3.546, 22.728], [2.744, 3.547, 22.915], [10.766, 8.791, 24.679], [8.488, 10.21, 14.68], [8.907, 0.065, 19.174], [6.638, 8.895, 21.014], [1.368, 1.796, 21.135], [7.742, 10.371, 16.472], [6.461, 3.522, 18.964], [7.993, 7.049, 22.927], [5.751, 7.971, 14.237], [7.862, 5.318, 19.281], [1.472, 0.159, 19.216], [9.289, 8.767, 20.746], [9.392, 1.825, 20.848], [3.775, 6.98, 19.198], [7.575, 5.401, 13.047], [2.274, 5.309, 14.547], [6.051, 3.352, 16.896], [3.267, 0.225, 15.767], [4.539, 10.387, 17.138], [3.182, 9.928, 14.064], [4.103, 5.243, 20.834], [3.988, 4.062, 13.039], [9.026, 6.993, 19.078], [7.552, 5.487, 15.251], [3.547, 6.015, 15.824], [4.81, 4.67, 16.844], [5.941, 9.674, 15.973], [5.656, 4.923, 12.432], [5.019, 1.798, 16.882], [0.51, 0.968, 12.342], [6.595, 1.727, 20.898], [2.606, 1.869, 19.658], [7.929, 8.652, 19.279], [3.742, 3.411, 19.132], [4.071, 8.903, 20.733], [9.008, 3.373, 12.086], [9.026, 3.586, 19.07], [3.98, 0.578, 18.96], [6.429, 3.144, 11.913], [7.104, 9.127, 12.674], [8.328, 8.808, 17.454]]}, "run_times": ["melt and quench of 2 cells with the learned potential PET-MAD, 64 runs (171 atoms): 4,089 to 6,558 s each on 4 vCPUs (AMD EPYC).", "r²SCAN relaxation, 128 runs (171 atoms): 105 to 1,025 s each on 16 vCPUs (AMD EPYC, Intel Xeon).", "HSE06 single point, 4 runs (171 atoms): 503 to 756 s each on 16 vCPUs (AMD EPYC)."]}